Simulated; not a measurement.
{"formula": "MnCo3B4", "space_group": "Pm", "property": "relaxed structure and formation energy", "method": {"name": "r²SCAN", "program": "dft", "known_error": "On magnetic metals in our tests, it missed measured formation enthalpies by 0.08 eV per atom and volumes by 2% on average. Its competing phases and elements may have used one too. Put on one zero, their energies agreed within 0.13 meV per atom in nine of ten, but about one magnetic run in fifty ended in another state."}, "notes": ["A learned potential took the relaxation's first steps, and DFT finished it. No distortion of lower symmetry was looked for, except any that an order of spins or orbitals brings, so the crystal may be unstable against one.", "The hull is built from a list of measured and predicted phases of these elements, in the same method. Most of those were relaxed by a learned potential and then loosely by DFT, which in a few left the potential's cell as it was.", "In our tests the cohesive energies of 22 transition metals missed by 0.4 eV per atom on average, and a compound carries its elements' errors in proportion.", "The states at the Fermi level are averaged over about 0.1 eV.", "A label such as Co1 counts that element's sites, in the structure's order.", "Our list of phases has no other structure of this formula, so none was compared.", "r²SCAN puts the magnetic metals Cr, Fe and Co too low in energy beside many of their compounds, so one that has been made can seem unstable, most of all where that element is among its competing phases. In our tests, the formation energies of CoSb, Co₂P, Zr₂Co, HfCo₂, FeGe, FeSi and Cr₃Si lay about 0.1 to 0.2 eV per atom above measured ones, but those of Pt's alloys with Cr or Fe (CrPt₃, FePt, FePt₃ and Fe₃Pt) lay about as far below.", "r²SCAN can give a metal moments that are too large, or that the real one lacks, and can choose the wrong order."], "structure": {"cell": {"a": 3.936, "b": 3.002, "c": 5.294, "beta": 90.93}, "sites": [["Mn", "1a", 0, 0, 0], ["Co", "1a", 0.2485, 0, 0.4946], ["Co", "1b", 0.4947, 0.5, 0.1418], ["Co", "1b", 0.7524, 0.5, 0.6443], ["B", "1a", 0.4974, 0, 0.8478], ["B", "1a", 0.7454, 0, 0.3617], ["B", "1b", 0.2615, 0.5, 0.7788], ["B", "1b", 0.9909, 0.5, 0.2968]], "relaxed_in": "r²SCAN", "before_relaxation": {"source": "a calculated one from the Open Quantum Materials Database", "space_group": "Pm", "cell": {"a": 3.953, "b": 3.028, "c": 5.265, "beta": 90.42}, "sites": [["Mn", "1a", 0, 0, 0], ["Co", "1a", 0.2488, 0, 0.4962], ["Co", "1b", 0.4949, 0.5, 0.1411], ["Co", "1b", 0.7521, 0.5, 0.6453], ["B", "1a", 0.4969, 0, 0.8516], ["B", "1a", 0.7484, 0, 0.3567], ["B", "1b", 0.2588, 0.5, 0.7825], ["B", "1b", 0.9902, 0.5, 0.2929]]}}, "values": {"formation_energy_eV_per_atom": -0.277, "energy_above_hull_meV_per_atom": 56, "cohesive_energy_eV_per_atom": 5.55, "band_gap_eV": 0.0, "states_at_fermi_level_per_eV_per_atom": 0.44, "unenhanced_sommerfeld_coefficient_mJ_per_K2_per_mol_of_atoms": 1.04, "density_g_per_cm3": 7.3, "volume_Å3_per_atom": 7.82, "magnetic_order": "ferromagnetic", "kind_of_order_is_decided_in_this_method": true, "net_moment_μB_per_formula_unit": 2.26, "dimensions_of_bonding": 3, "is_polar": true, "nearest_neighbours_Å": {"B–B": 1.8, "Co–B": 2.07, "Mn–B": 2.12}, "neighbours": {"Mn": "7 B at 2.12 to 2.18 Å, 8 Co at 2.56 to 2.86 Å and 2 Mn at 3.00 Å", "Co1": "7 B at 2.08 to 2.13 Å, 6 Co at 2.60 Å and 2 Mn at 2.78 and 2.86 Å", "Co2": "7 B at 2.11 to 2.16 Å, 4 Mn (2 at 2.56 and 2 at 2.61 Å) and 2 Co at 2.60 Å", "Co3": "7 B at 2.07 to 2.12 Å, 2 Mn at 2.59 Å and 4 Co at 2.60 Å", "B1, B3 and B4": "2 B at 1.80 to 1.82 Å (111 to 113° apart), 5 Co at 2.07 to 2.16 Å and 2 Mn at 2.12 to 2.17 Å", "B2": "2 B at 1.82 Å (111° apart), 6 Co (2 at 2.09, 2 at 2.12 and 2 at 2.13 Å) and 1 Mn at 2.18 Å"}, "lowest_mixture_of_other_formulas": [{"formula": "CoB", "space_group": "Pnma", "share_of_atoms": 0.75, "formation_energy_eV_per_atom": -0.287, "structure_is_from": "the Materials Project"}, {"formula": "MnB", "space_group": "Pnma", "share_of_atoms": 0.25, "formation_energy_eV_per_atom": -0.468, "structure_is_from": "the Materials Project"}], "energy_above_that_mixture_meV_per_atom": 56}, "measured": ["Measured on Co0.75Mn0.25B (alloy, Pnma): saturation moment per atom 0.2646 μB (VSM)."], "notes_on_the_results": {"notes": ["The formation energy is relative to antiferromagnetic δ-Mn (lower in r²SCAN than its usual form), ferromagnetic fcc Co (lower in r²SCAN than its usual form) and α-rhombohedral B.", "The relaxed crystal is itself among the listed phases, one from OQMD."]}, "run_times": {"relaxation_and_ground_state": ["The learned potential PET-OMat, first guess at the structure, which DFT may not use (8 atoms): 7 s on 4 vCPUs (AMD EPYC).", "r²SCAN single point, 2 runs (8 atoms): 13 s (672 k-points, light settings) and 14 s (144 k-points, spin-polarised) on 4 vCPUs (AMD EPYC).", "r²SCAN single point, 21 runs (spin-polarised): from 6 s (8 atoms, 720 k-points, light settings) to 77 s (16 atoms, 360 k-points, light settings) on 16 vCPUs, summing to 8.0 min.", "r²SCAN relaxation, 5 runs (spin-polarised): from 15 s (8 atoms, 600 k-points, 8 steps) to 39 s (16 atoms, 288 k-points, 6 steps) on 16 vCPUs, summing to 2.5 min.", "r²SCAN single point, 4 runs (spin-polarised, light settings): from 27 s (8 atoms, 672 k-points) to 2.9 min (16 atoms, 320 k-points) on 16 vCPUs, summing to 4.8 min.", "r²SCAN single point with band energies (8 atoms, 1,440 k-points, bands at 876 k-points, spin-polarised): 35 s on 16 vCPUs (AMD EPYC).", "Together these used 4.3 vCPU-hours."]}}